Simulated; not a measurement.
{"material": "amorphous SiO₂/largely crystalline HfO₂ with an oxide layer of 75% Be and 25% Sc", "family": "dipole layers between amorphous silica and largely crystalline hafnia", "design": {"dopant": "Sc", "codopant": "Be", "share": 75}, "added_cations_1e14_per_cm2": {"Be": 5.44, "Sc": 1.81}, "method": "Learned potentials made this structure. NEP89 quenched the two films, and PET-MAD relaxed them, and then, with every mass set to 25 u, melted the middle of the stack at 5000 K, held it at 3200 K for 4.5 ps, cooled it to 1400 K in 9 ps and then to 100 K, and relaxed it. r²SCAN at 500 eV (PAW, Γ point, dipole correction) then relaxed it for up to 12 steps, towards 0.12 eV/Å. Atoms tagged 0 stayed where the potentials put them, and those tagged 2 moved as one body. The undoped stacks' and crystalline oxides' values were calculated beforehand in the DFT code, with the same PAW files. A threshold shift is the vacuum step of a blank, which is the same stack with a layer of HfO₂, less this stack's.", "check_against_measurements": "This method missed its check: for six elements, differences between mean shifts were 0.32 V off, where 0.25 was allowed and predicting no change gives 0.44. That supports a large change's direction, and not its size. The other quantities are unchecked. No measured shift was compared for Be. Measured with Sc alone, in other stacks: −0.05 V for a whole film of its oxide, with fixed charge taken out (Adachi et al., ECS Transactions 11(4), 157, 2007).", "limits": "There is no silicon channel, gate metal or fixed charge, and the layer was put at the interface by hand. The potentials have no explicit long-range electrostatics. PET-MAD's energies favour large dipoles more than r²SCAN's do, so it probably exaggerates differences between layers. The slab's free faces can set its gap. The melt's height is fixed by an assumed volume for each oxide, which the added thickness mostly repeats.", "note": "This is one small glass. Its step scatters from glass to glass by 0.6 to 1.2 V, depending on the layer, so only the mean of many is a prediction. A state's shares are as the DFT code divides it among the atoms, and another division would give other shares.", "zero_of_the_shifts": "The blank only adds HfO₂ to HfO₂, which should shift nothing, yet its vacuum step lies 0.26 ± 0.05 V from that of the stack with no layer, for an unknown cause. So the zero of these shifts is unsure by about that much, and those from the blank were mostly more negative than the measured ones.", "threshold_shift_of_all_cells_V": {"mean": 0.051, "standard_error": 0.065, "cells": 128, "mean_from_the_stack_with_no_layer": 0.316}, "r2SCAN": {"vacuum_step_hafnia_less_silica_eV": -3.227, "slab_gap_eV": 2.743, "highest_filled_state_shares": {"Si": 0.05, "O": 0.93, "Hf": 0.0, "Sc": 0.0, "Be": 0.01}, "lowest_empty_state_shares": {"Si": 0.0, "O": 0.39, "Hf": 0.61, "Sc": 0.0, "Be": 0.0}, "threshold_shift_V": 1.622, "largest_force_left_eV_per_angstrom": 0.048, "dopants": {"Be": {"effective_coordination_number": 2.92, "oxygen_bond_angstrom": 1.547, "share_of_its_oxygens_on_Si": 0.64, "share_of_its_oxygens_on_Hf": 0.36}, "Sc": {"effective_coordination_number": 4.58, "oxygen_bond_angstrom": 2.05, "share_of_its_oxygens_on_Si": 0.5, "share_of_its_oxygens_on_Hf": 0.5}}, "Si_O_Si_bridges": 39, "oxygens_on_one_Si": 18, "O_O_bonds": 0}, "structure_from_the_learned_potentials": {"cell_angstrom": [10.5, 10.5, 28.0], "elements": "Si Si O O Si O O Si O Si Si Si O O O O Si Si O O O O Si O O O O O Si O Si O O O O O Si O Si O Si O O O O O O O O O Si O Si Si Si Si O Si O O O O O Si Si O O O O O O Si O Hf O Hf O O O O O O O O O Hf O Hf Hf O O O O O O Hf Hf O Hf Hf O O O O O O Hf Hf O Hf Hf Hf O O Hf O Hf O O Hf O Hf O O Hf Hf O Hf O O O O O O Hf O O O O Hf O Hf O O O Sc Be O Be Sc O O Be O Be O O Be O O Be", "tags": "01100001000110100010110101011010010101101011100000010111000111101101010122212111112121121221121211112112222111212221222222221211222111221122111111111111111111111", "positions_angstrom": [[4.136, 7.156, 6.321], [8.532, 7.501, 13.111], [5.822, 2.831, 9.837], [8.192, 3.64, 8.639], [0.783, 10.255, 5.973], [3.46, 0.611, 9.005], [5.888, 6.121, 8.539], [5.582, 5.761, 11.261], [10.328, 5.417, 7.918], [1.398, 2.364, 6.466], [1.23, 7.497, 5.892], [2.918, 3.331, 14.201], [8.755, 7.109, 11.565], [1.045, 3.868, 6.042], [3.01, 2.745, 10.312], [9.166, 0.664, 8.838], [3.33, 0.616, 7.397], [4.938, 7.411, 8.936], [3.432, 8.081, 14.651], [4.761, 0.127, 6.858], [2.054, 7.545, 18.632], [8.889, 6.094, 13.903], [5.347, 4.935, 7.517], [2.809, 8.76, 10.313], [4.253, 4.158, 8.426], [8.64, 9.663, 11.038], [7.31, 9.97, 7.074], [1.31, 6.539, 9.896], [9.381, 8.308, 10.646], [4.71, 5.647, 6.202], [7.256, 3.572, 10.03], [0.608, 2.029, 7.847], [0.932, 1.259, 5.337], [1.049, 0.071, 9.587], [3.703, 7.352, 7.88], [4.425, 4.666, 11.086], [5.804, 9.42, 7.142], [7.713, 1.602, 15.008], [9.739, 4.706, 14.008], [8.168, 1.87, 6.692], [0.097, 1.298, 9.223], [9.794, 10.191, 6.569], [9.32, 1.096, 12.846], [4.865, 10.396, 14.969], [2.095, 7.014, 12.379], [0.265, 6.257, 5.448], [1.03, 7.616, 7.521], [5.348, 8.243, 6.074], [2.071, 10.156, 6.991], [5.714, 8.797, 8.646], [7.937, 3.423, 7.066], [10.474, 2.194, 10.599], [8.584, 0.428, 7.316], [2.562, 10.403, 10.182], [4.309, 3.518, 9.917], [1.742, 7.707, 10.958], [6.418, 3.913, 6.889], [10.377, 4.962, 6.355], [2.784, 7.264, 5.464], [5.016, 7.139, 10.566], [0.398, 8.556, 11.203], [6.961, 5.042, 10.724], [7.999, 2.673, 11.146], [0.256, 6.779, 8.686], [3.705, 9.434, 15.485], [5.692, 6.002, 12.9], [2.973, 2.084, 6.768], [9.481, 7.67, 9.161], [0.846, 8.879, 5.122], [0.704, 5.095, 14.582], [8.918, 4.305, 6.111], [9.428, 2.425, 11.82], [3.529, 0.344, 22.814], [10.149, 7.342, 21.351], [6.015, 2.092, 21.051], [8.724, 5.4, 18.774], [6.013, 5.591, 21.058], [6.881, 5.813, 18.093], [10.281, 9.204, 17.419], [4.527, 5.435, 17.128], [9.865, 5.58, 17.137], [2.308, 10.198, 15.775], [0.764, 9.09, 21.058], [5.824, 6.754, 15.319], [0.761, 5.593, 21.064], [0.485, 7.268, 17.342], [10.083, 0.083, 15.163], [2.236, 2.093, 22.443], [5.774, 7.319, 17.257], [8.778, 3.841, 22.819], [8.738, 2.097, 20.855], [7.664, 3.487, 18.439], [10.109, 0.363, 19.298], [3.491, 2.099, 20.859], [7.803, 0.584, 18.236], [10.149, 3.842, 21.348], [3.499, 2.025, 18.711], [10.006, 3.893, 19.278], [0.766, 0.36, 16.816], [9.051, 2.029, 18.762], [6.014, 9.091, 21.055], [0.623, 7.859, 15.321], [10.43, 2.175, 17.207], [3.49, 9.09, 20.862], [3.527, 3.842, 22.817], [8.736, 5.591, 20.862], [2.235, 5.591, 22.448], [3.391, 9.177, 18.8], [4.258, 8.847, 16.977], [8.668, 9.364, 18.704], [2.235, 9.09, 22.446], [2.066, 6.694, 14.277], [8.778, 0.344, 22.809], [8.776, 7.342, 22.821], [7.484, 9.09, 22.444], [1.897, 5.807, 16.843], [10.152, 0.342, 21.342], [6.336, 3.841, 22.869], [3.486, 5.591, 20.861], [7.486, 2.093, 22.439], [3.526, 7.341, 22.816], [4.902, 0.342, 21.344], [6.339, 0.344, 22.869], [1.086, 3.84, 22.875], [0.787, 4.016, 16.572], [7.484, 5.59, 22.446], [4.626, 7.381, 19.104], [5.918, 3.976, 17.672], [1.089, 0.343, 22.869], [1.086, 7.344, 22.878], [6.336, 7.342, 22.871], [2.234, 2.883, 12.878], [2.246, 0.417, 18.317], [2.213, 3.695, 18.25], [4.898, 3.842, 21.343], [8.738, 9.088, 20.861], [4.861, 2.216, 17.22], [9.688, 7.28, 19.106], [0.764, 2.094, 21.055], [4.899, 7.34, 21.345], [6.591, 3.79, 15.724], [3.138, 5.561, 18.55], [7.321, 8.413, 17.636], [4.602, 3.873, 19.249], [2.707, 0.557, 11.617], [5.244, 4.924, 14.592], [9.016, 0.968, 14.435], [4.517, 2.91, 14.339], [2.617, 2.085, 11.63], [5.646, 1.604, 15.375], [9.75, 3.766, 12.696], [3.249, 5.003, 14.34], [9.191, 10.077, 12.361], [9.505, 8.833, 13.43], [7.935, 3.065, 15.377], [2.07, 2.902, 15.539], [9.297, 3.742, 15.261], [6.049, 7.23, 13.862], [4.584, 0.304, 19.274], [7.13, 8.135, 13.477], [10.312, 9.09, 14.707]]}, "structure_after_r2SCAN": {"cell_angstrom": [10.5, 10.5, 28.0], "elements": "Si Si O O Si O O Si O Si Si Si O O O O Si Si O O O O Si O O O O O Si O Si O O O O O Si O Si O Si O O O O O O O O O Si O Si Si Si Si O Si O O O O O Si Si O O O O O O Si O Hf O Hf O O O O O O O O O Hf O Hf Hf O O O O O O Hf Hf O Hf Hf O O O O O O Hf Hf O Hf Hf Hf O O Hf O Hf O O Hf O Hf O O Hf Hf O Hf O O O O O O Hf O O O O Hf O Hf O O O Sc Be O Be Sc O O Be O Be O O Be O O Be", "tags": "01100001000110100010110101011010010101101011100000010111000111101101010122212111112121121221121211112112222111212221222222221211222111221122111111111111111111111", "positions_angstrom": [[4.136, 7.156, 6.321], [8.636, 7.59, 13.129], [5.86, 2.868, 9.867], [8.192, 3.64, 8.639], [0.783, 10.255, 5.973], [3.46, 0.611, 9.005], [5.888, 6.121, 8.539], [5.636, 5.802, 11.241], [10.328, 5.417, 7.918], [1.398, 2.364, 6.466], [1.23, 7.497, 5.892], [3.071, 3.381, 14.187], [8.768, 7.174, 11.583], [1.045, 3.868, 6.042], [3.072, 2.755, 10.355], [9.166, 0.664, 8.838], [3.33, 0.616, 7.397], [4.938, 7.411, 8.936], [3.646, 8.126, 14.591], [4.761, 0.127, 6.858], [2.269, 7.689, 18.574], [9.042, 6.184, 13.907], [5.347, 4.935, 7.517], [2.825, 8.765, 10.279], [4.253, 4.158, 8.426], [8.704, 9.717, 11.03], [7.31, 9.97, 7.074], [1.315, 6.528, 9.894], [9.407, 8.344, 10.635], [4.71, 5.647, 6.202], [7.293, 3.608, 10.035], [0.608, 2.029, 7.847], [0.932, 1.259, 5.337], [1.044, 0.08, 9.608], [3.703, 7.352, 7.88], [4.481, 4.701, 11.097], [5.804, 9.42, 7.142], [7.907, 1.682, 14.99], [9.889, 4.794, 13.987], [8.168, 1.87, 6.692], [0.1, 1.301, 9.21], [9.794, 10.191, 6.569], [9.442, 1.166, 12.808], [5.036, 10.487, 14.915], [2.175, 7.048, 12.348], [0.265, 6.257, 5.448], [1.03, 7.616, 7.521], [5.348, 8.243, 6.074], [2.071, 10.156, 6.991], [5.714, 8.797, 8.646], [7.937, 3.423, 7.066], [10.508, 2.254, 10.554], [8.584, 0.428, 7.316], [2.564, 10.406, 10.175], [4.346, 3.545, 9.927], [1.768, 7.713, 10.92], [6.418, 3.913, 6.889], [10.377, 4.962, 6.355], [2.784, 7.264, 5.464], [5.034, 7.168, 10.567], [0.428, 8.551, 11.2], [7.015, 5.09, 10.711], [8.048, 2.755, 11.19], [0.256, 6.779, 8.686], [3.901, 9.488, 15.418], [5.794, 6.082, 12.879], [2.973, 2.084, 6.768], [9.49, 7.682, 9.164], [0.846, 8.879, 5.122], [0.861, 5.175, 14.562], [8.918, 4.305, 6.111], [9.507, 2.505, 11.792], [3.72, 0.479, 22.771], [10.34, 7.476, 21.307], [6.206, 2.227, 21.007], [8.923, 5.533, 18.725], [6.204, 5.726, 21.014], [7.072, 5.916, 18.062], [10.499, 9.341, 17.373], [4.719, 5.532, 17.098], [10.056, 5.723, 17.096], [2.499, 10.232, 15.721], [0.955, 9.225, 21.015], [6.0, 6.804, 15.304], [0.952, 5.727, 21.02], [0.691, 7.399, 17.289], [10.287, 0.185, 15.103], [2.427, 2.227, 22.399], [5.991, 7.422, 17.213], [8.969, 3.975, 22.776], [8.929, 2.232, 20.812], [7.878, 3.611, 18.379], [10.313, 0.496, 19.269], [3.682, 2.234, 20.815], [8.023, 0.698, 18.18], [10.34, 3.976, 21.304], [3.701, 2.148, 18.655], [10.206, 4.028, 19.234], [0.98, 0.49, 16.72], [9.255, 2.151, 18.711], [6.205, 9.226, 21.012], [0.812, 7.96, 15.266], [10.626, 2.292, 17.17], [3.681, 9.224, 20.818], [3.718, 3.976, 22.774], [8.927, 5.726, 20.819], [2.426, 5.725, 22.404], [3.608, 9.305, 18.737], [4.47, 8.933, 16.917], [8.89, 9.487, 18.65], [2.426, 9.225, 22.402], [2.234, 6.766, 14.23], [8.969, 0.479, 22.766], [8.967, 7.476, 22.777], [7.675, 9.225, 22.4], [2.089, 5.92, 16.81], [10.343, 0.477, 21.299], [6.527, 3.975, 22.825], [3.677, 5.726, 20.817], [7.677, 2.227, 22.396], [3.717, 7.476, 22.772], [5.093, 0.477, 21.301], [6.53, 0.478, 22.825], [1.277, 3.975, 22.831], [0.963, 4.131, 16.546], [7.675, 5.725, 22.402], [4.848, 7.516, 19.068], [6.121, 4.08, 17.626], [1.28, 0.477, 22.825], [1.277, 7.478, 22.835], [6.527, 7.477, 22.828], [2.341, 2.861, 12.919], [2.467, 0.54, 18.235], [2.416, 3.825, 18.235], [5.089, 3.976, 21.3], [8.929, 9.222, 20.817], [5.056, 2.322, 17.175], [9.909, 7.408, 19.076], [0.955, 2.228, 21.012], [5.09, 7.474, 21.301], [6.761, 3.869, 15.678], [3.335, 5.683, 18.502], [7.546, 8.508, 17.602], [4.818, 3.982, 19.212], [2.713, 0.544, 11.62], [5.391, 4.995, 14.562], [9.192, 1.048, 14.388], [4.671, 2.977, 14.324], [2.686, 2.07, 11.648], [5.839, 1.678, 15.322], [9.868, 3.838, 12.683], [3.392, 5.052, 14.302], [9.3, 10.149, 12.321], [9.618, 8.924, 13.419], [8.105, 3.15, 15.341], [2.247, 2.984, 15.558], [9.454, 3.846, 15.254], [6.156, 7.3, 13.84], [4.786, 0.433, 19.237], [7.244, 8.222, 13.534], [10.501, 9.185, 14.639]]}, "run_times": ["melt and quench of 2 cells with the learned potential PET-MAD, 64 runs (161 atoms): 1,920 to 4,810 s each on 4 vCPUs (AMD EPYC, Intel Xeon).", "r²SCAN relaxation, 128 runs (161 atoms): 111 to 1,269 s each on 16 vCPUs (AMD EPYC, Intel Xeon).", "HSE06 single point, 4 runs (161 atoms): 605 to 812 s each on 16 vCPUs (AMD EPYC, Intel Xeon)."]}